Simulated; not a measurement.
{"material": "amorphous Si₆₇La₂₈Al₅ oxynitride with 19% N", "nominal_atomic_percent": {"Al": 1.87, "La": 10.46, "N": 11.9, "O": 50.73, "Si": 25.04}, "how_its_cells_were_made": "The learned potential PET-MAD-S 1.6 cooled 6 melts of about 99 atoms (starting temperature 3800 to 4100 K) at 84 to 90 K/ps, with its pressure corrected to DFT's, to 45% of their starting temperature, and then to 300 K in a few ps. VASP, in r²SCAN+rVV10 without spin, then relaxed each glass's atoms and volume at 0 K. Springs kept the hot anions from pairing. So fast a quench leaves more disorder than a real glass has, and the composition may really crystallise or unmix.", "cell": "Number 1 of 6. One cell's values scatter about the glass's.", "atoms_in_the_cell": {"Al": 2, "La": 10, "N": 12, "O": 50, "Si": 25}, "structure": {"method": "A learned potential's quench, last relaxed in r²SCAN+rVV10 by our DFT code.", "cubic_cell_side_angstrom": 11.236, "positions_angstrom": {"Al": [[3.72, 5.72, 6.5], [2.52, 8.01, 9.07]], "La": [[3.43, 4.59, 9.43], [5.21, 4.69, 1.21], [11.04, 2.41, 4.1], [11.09, 9.15, 1.2], [1.87, 10.4, 5.94], [0.53, 2.45, 11.15], [7.66, 2.37, 6.45], [9.08, 5.74, 1.06], [6.9, 6.37, 4.6], [10.23, 7.18, 8.62]], "N": [[3.28, 4.54, 5.08], [2.02, 10.4, 1.29], [3.45, 8.93, 10.36], [1.68, 11.12, 9.85], [6.43, 8.41, 10.23], [7.73, 1.82, 10.56], [4.47, 7.09, 5.4], [7.17, 3.6, 8.46], [6.88, 4.66, 2.89], [0.48, 6.73, 1.25], [1.87, 8.07, 5.3], [0.93, 4.56, 3.28]], "O": [[1.54, 6.74, 9.79], [6.39, 8.65, 3.42], [10.25, 0.88, 10.48], [11.02, 9.24, 10.16], [1.17, 11.18, 3.83], [5.23, 3.34, 10.4], [0.88, 1.61, 1.99], [9.0, 7.82, 11.13], [3.52, 7.27, 7.8], [8.32, 7.93, 5.49], [5.77, 2.2, 3.94], [7.31, 4.86, 6.25], [1.75, 4.57, 11.18], [1.44, 2.52, 5.74], [4.62, 6.56, 11.09], [3.89, 0.42, 10.64], [2.39, 4.7, 7.37], [5.04, 8.94, 1.23], [3.52, 4.02, 2.4], [5.07, 5.22, 7.59], [7.29, 6.28, 8.61], [8.73, 0.81, 8.29], [9.68, 3.19, 1.12], [2.43, 2.45, 9.51], [7.48, 4.11, 0.04], [8.46, 8.52, 8.43], [5.97, 8.22, 7.45], [8.43, 2.76, 4.21], [5.97, 1.01, 6.99], [2.6, 6.46, 3.24], [11.16, 7.11, 3.77], [3.73, 8.86, 3.48], [7.78, 9.53, 1.34], [3.42, 0.5, 7.87], [10.75, 9.07, 5.47], [8.81, 10.51, 6.22], [3.33, 1.21, 2.8], [3.91, 2.73, 6.91], [10.6, 5.47, 10.41], [8.39, 7.27, 2.65], [5.35, 10.94, 3.11], [8.91, 9.71, 3.66], [1.35, 8.99, 8.18], [3.94, 9.62, 6.45], [10.04, 1.53, 6.17], [7.31, 2.15, 1.91], [3.97, 0.74, 5.23], [11.05, 10.88, 7.81], [8.32, 10.39, 10.31], [10.99, 6.66, 6.53]], "Si": [[2.63, 4.64, 3.55], [2.83, 10.4, 11.03], [0.86, 6.18, 2.82], [8.21, 2.7, 0.7], [9.14, 9.26, 5.26], [4.43, 1.2, 6.77], [7.89, 8.79, 2.77], [4.86, 8.17, 11.01], [0.84, 5.89, 11.01], [1.91, 0.42, 2.46], [2.94, 0.94, 9.38], [4.63, 1.03, 3.75], [6.79, 3.15, 9.98], [3.17, 7.63, 4.39], [4.5, 8.19, 6.77], [2.61, 3.49, 6.23], [7.12, 3.04, 3.29], [8.76, 0.64, 9.93], [0.58, 10.14, 9.08], [5.07, 9.39, 2.77], [7.87, 9.01, 11.0], [6.68, 5.02, 7.75], [0.28, 7.59, 5.34], [9.73, 0.28, 7.12], [7.0, 7.91, 8.65]]}}, "density": {"method": "The volume that VASP's r²SCAN+rVV10 gave after the learned potential's quench.", "known_error": "It was 4% from the measured density (root mean square) in 45 oxide glasses and dense films.", "g_per_cm3": 3.64}, "thermal_conductivity": {"method": "Calculated by the harmonic theory of Allen and Feldman, in r²SCAN+rVV10 without spin, by our plane-wave PAW DFT code. That relaxed the cell's atoms again at its volume, to 0.003 eV/Å, and found its force constants by perturbation theory, at 500 eV and Γ. They were interpolated to 4×4×4 wavevectors, with the long-ranged forces of the Born charges. A mode's diffusivity sums its couplings to the others by the heat flux, and we gave that sum's delta function a Gaussian's standard deviation of 1.4 meV, which is four spacings of the lower half of the modes. The modes have Bose–Einstein statistics, and the structure is frozen at every temperature. Anharmonicity, the long free paths of sound waves, any electrons' heat and a film's interfaces are left out.", "known_error": "It usually reads low, and it failed its check on films. For about 55 bulk oxide glasses at room temperature, it gave a median 0.8 of the measured value, and 0.65 to 1.1 for eight in ten. About a quarter of those were measured as diffusivities, which we multiplied by our own heat capacities. For 19 oxide and nitride films the median was 0.8 too, but that range was 0.5 to 1.6, and it predicted the changes between one laboratory's films no better than assuming none. In–Zn and In–Ga–Zn oxides read 0.45 to 0.75, and no oxide of Hf or Zr could be checked. Other temperatures are nearly unchecked, and the cold values can be much lower still, as Si₃N₄'s was at 100 K.", "at_300_k_w_per_m_k": 0.689, "along_x_y_and_z_at_300_k_w_per_m_k": [0.631, 0.621, 0.815], "by_temperature_w_per_m_k": {"100 K": 0.349, "150 K": 0.478, "200 K": 0.571, "250 K": 0.638, "300 K": 0.689, "400 K": 0.757, "500 K": 0.799, "600 K": 0.827}}, "dielectric_response": {"method": "Perturbation theory in r²SCAN+rVV10 by our DFT code, on a shifted 2×2×2 mesh, with the ions' part from the harmonic modes at Γ. One soft mode can dominate that part in a cell.", "known_error": "These weren't themselves checked against measurements. In 356 oxide cells both constants were a median 2% above those of a method in VASP, whose static constant erred by about 25% against measured oxides. That one was 1.6 to 1.8 times too high for five of nine films with much La or Zr, and only 0.4 to 0.6 of the four highest measured constants, those of Nb₂O₅, SrTa₂O₆, LaLuO₃ and a bismuth borate.", "electronic_dielectric_constant": 3.05, "static_dielectric_constant": 9.61, "mean_born_charges_e": {"Al": 2.67, "La": 3.91, "N": -2.26, "O": -1.95, "Si": 3.21}}, "run_times": ["r²SCAN+rVV10 relaxation, perturbation theory with a field and Allen–Feldman sums in our DFT code (99 atoms): 467 s on 16 vCPUs (AMD EPYC)."]}